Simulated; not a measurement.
{"formula": "YCu2F8", "space_group": "I422", "property": "relaxed structure and formation energy", "method": {"name": "r²SCAN", "program": "dft", "known_error": "On oxides and halides in our tests, it missed measured formation enthalpies by 0.07 eV per atom and volumes by 1% on average. Its competing phases and elements may have used any of our builds. Put on one zero, their energies agreed within 0.13 meV per atom in nine of ten, but about one magnetic run in fifty ended in another state."}, "notes": ["A learned potential took the relaxation's first steps, and DFT finished it. No distortion of lower symmetry was looked for, except any that an order of spins or orbitals brings, so the crystal may be unstable against one.", "The hull is built from a list of measured and predicted phases of these elements, in the same method. Most of those were relaxed by a learned potential and then loosely by DFT, which in a few left the potential's cell as it was.", "In our tests the cohesive energies of 22 transition metals missed by 0.4 eV per atom on average, and a compound carries its elements' errors in proportion.", "The states at the Fermi level are averaged over about 0.1 eV.", "The formation energy is relative to hcp Y (ferromagnetic in r²SCAN, unlike the real metal; the moments lower that metal by about 40 meV per Y atom), fcc Cu and F₂ molecules.", "Our list of phases has no other structure of this formula, so none was compared.", "Without a U, r²SCAN can turn an insulating oxide or halide with moments into a metal.", "r²SCAN can give a metal moments that are too large, or that the real one lacks, and can choose the wrong order."], "caution": "Some of these results are doubtful; see the notes after them.", "structure": {"cell": {"a": 5.345, "c": 10.095}, "sites": [["Y", "2a", 0, 0, 0], ["Cu", "4d", 0, 0.5, 0.25], ["F", "16k", 0.1596, 0.3146, 0.8749]], "relaxed_in": "r²SCAN", "before_relaxation": {"source": "a calculated one from the Alexandria database", "space_group": "I422", "cell": {"a": 5.442, "c": 10.219}, "sites": [["Y", "2a", 0, 0, 0], ["Cu", "4d", 0, 0.5, 0.25], ["F", "16k", 0.1576, 0.3134, 0.8753]]}}, "values": {"formation_energy_eV_per_atom": -2.643, "energy_above_hull_meV_per_atom": 93, "cohesive_energy_eV_per_atom": 4.36, "band_gap_eV": 0.0, "states_at_fermi_level_per_eV_per_atom": 0.59, "unenhanced_sommerfeld_coefficient_mJ_per_K2_per_mol_of_atoms": 1.4, "density_g_per_cm3": 4.24, "volume_Å3_per_atom": 13.11, "magnetic_order": "ferromagnetic", "kind_of_order_is_decided_in_this_method": false, "net_moment_μB_per_formula_unit": 1.0, "dimensions_of_bonding": 3, "is_polar": false, "nearest_neighbours_Å": {"Cu–F": 1.82, "Y–F": 2.27}, "neighbours": {"Y": "8 F at 2.27 Å [YF₈ square antiprism]", "Cu": "4 F at 1.82 Å [CuF₄ square]", "F": "1 Cu at 1.82 Å and 1 Y at 2.27 Å"}, "shortest_distances_of_other_pairs_Å": {"Y–Cu": 3.68, "Cu–Cu": 3.78}, "lowest_mixture_of_other_formulas": [{"formula": "CuF3", "space_group": "R-3c", "share_of_atoms": 0.364, "formation_energy_eV_per_atom": -1.662, "structure_is_from": "our own calculations"}, {"formula": "YF3", "space_group": "Pnma", "share_of_atoms": 0.364, "formation_energy_eV_per_atom": -4.486, "structure_is_from": "the Materials Project"}, {"formula": "CuF2", "space_group": "P2_1/c", "share_of_atoms": 0.273, "formation_energy_eV_per_atom": -1.833, "structure_is_from": "the Materials Project"}], "energy_above_that_mixture_meV_per_atom": 93}, "notes_on_the_results": {"notes": ["Through its 8 F, Y shares corners with 8 Cu. Through its 4 F, Cu shares corners with 4 Y.", "The magnetic order is undecided, since the lowest states are too close to rank with confidence.", "Its Fermi level lies about 0.3 eV above a gap of about 0.4 eV, with 1 electron between them for every 11 atoms, and about 0.2 eV below a gap of about 0.9 eV, with 1 hole between them for every 11 atoms."]}, "run_times": {"relaxation_and_ground_state": ["The learned potential PET-MAD, first guess at the structure, which DFT may not use (11 atoms): 15 s on 4 vCPUs (AMD EPYC).", "r²SCAN single point, 8 runs: from 10 s (11 atoms, 75 k-points, spin-polarised) to 36 s (22 atoms, 100 k-points, spin-polarised, light settings) on 4 vCPUs (AMD EPYC), summing to 3.0 min.", "r²SCAN single point, 10 runs (spin-polarised): from 15 s (11 atoms, 600 k-points) to 3.0 min (44 atoms, 256 k-points) on 16 vCPUs (AMD EPYC), summing to 8.9 min.", "r²SCAN relaxation (11 atoms, 245 k-points, spin-polarised, 5 steps): 17 s on 16 vCPUs (AMD EPYC).", "r²SCAN single point with band energies, 2 runs (11 atoms, 1,024 k-points, spin-polarised): 18 s (bands at 7 k-points) and 31 s (bands at 153 k-points) on 16 vCPUs (AMD EPYC).", "Together these used 2.9 vCPU-hours."]}}